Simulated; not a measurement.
{"formula": "TlAg2GaTe4", "space_group": "I-4", "property": "relaxed structure and formation energy", "method": {"name": "r²SCAN+rVV10", "program": "dft"}, "notes": ["A learned potential took the relaxation's first steps, and DFT finished it. No distortion of lower symmetry was looked for, except any that an order of spins or orbitals brings, so the crystal may be unstable against one.", "The hull is built from a list of measured and predicted phases of these elements, in the same method. Most of those were relaxed by a learned potential and then loosely by DFT, which in a few left the potential's cell as it was.", "In our tests the cohesive energies of 22 transition metals missed by 0.4 eV per atom on average, and a compound carries its elements' errors in proportion.", "Without spin–orbit coupling, which lowers free atoms of Tl, Pb, Bi and Po, the cohesive energy is too high.", "A label such as Ag1 counts that element's sites, in the structure's order.", "The formation energy is relative to hcp Tl, fcc Ag, α-Ga and trigonal Te.", "Our list of phases has no other structure of this formula, so none was compared.", "r²SCAN+rVV10 puts Cu's and Ag's filled d levels too high, so such a compound's gap is typically 0.6 to 1.1 eV too narrow, and can close.", "With spin–orbit coupling a gap in r²SCAN+rVV10 is usually too narrow, so it needn't be nearer the real one than the gap without."], "caution": "Some of these results are doubtful; see the notes after them.", "structure": {"cell": {"a": 6.408, "c": 12.586}, "sites": [["Tl", "2a", 0, 0, 0], ["Ag", "2b", 0, 0, 0.5], ["Ag", "2c", 0, 0.5, 0.25], ["Ga", "2d", 0, 0.5, 0.75], ["Te", "8g", 0.2323, 0.2519, 0.6326]], "relaxed_in": "r²SCAN+rVV10", "before_relaxation": {"source": "a calculated one, made by putting other elements into a structure from the Materials Project or the Crystallography Open Database and relaxing it with the learned potential PET-OMat", "space_group": "I-4", "cell": {"a": 6.542, "c": 12.706}, "sites": [["Tl", "2a", 0, 0, 0], ["Ag", "2b", 0, 0, 0.5], ["Ag", "2c", 0, 0.5, 0.25], ["Ga", "2d", 0, 0.5, 0.75], ["Te", "8g", 0.232, 0.2502, 0.6327]]}}, "values": {"formation_energy_eV_per_atom": -0.207, "energy_above_hull_meV_per_atom": 47, "cohesive_energy_eV_per_atom": 2.92, "band_gap_eV": 0.19, "gap_is_direct": true, "least_direct_gap_eV": 0.19, "density_g_per_cm3": 6.43, "volume_Å3_per_atom": 32.3, "magnetic_order": "none", "formation_energy_with_spin_orbit_eV_per_atom": -0.202, "band_gap_with_spin_orbit_eV": 0.0, "states_at_fermi_level_with_spin_orbit_per_eV_per_atom": 0.008, "dimensions_of_bonding": 3, "is_polar": false, "nearest_neighbours_Å": {"Ga–Te": 2.63, "Ag–Te": 2.76, "Tl–Te": 2.87}, "neighbours": {"Tl": "4 Te at 2.87 Å [TlTe₄ tetrahedron]", "Ag1": "4 Te at 2.76 Å [AgTe₄ tetrahedron]", "Ag2": "4 Te at 2.78 Å [AgTe₄ tetrahedron, angles 106 to 116°]", "Ga": "4 Te at 2.63 Å [GaTe₄ tetrahedron]", "Te": "1 Ga at 2.63 Å, 2 Ag at 2.76 and 2.78 Å and 1 Tl at 2.87 Å"}, "lowest_mixture_of_other_formulas": [{"formula": "Tl4Ag18Te11", "space_group": "I4mm", "share_of_atoms": 0.375, "formation_energy_eV_per_atom": -0.154, "structure_is_from": "the Materials Project"}, {"formula": "TlGaTe2", "space_group": "I4/mcm", "share_of_atoms": 0.318, "formation_energy_eV_per_atom": -0.443, "structure_is_from": "the Materials Project"}, {"formula": "AgGaTe2", "space_group": "I-42d", "share_of_atoms": 0.182, "formation_energy_eV_per_atom": -0.301, "structure_is_from": "the Materials Project"}, {"formula": "Te", "share_of_atoms": 0.125}], "energy_above_that_mixture_meV_per_atom": 47}, "notes_on_the_results": {"notes": ["The values with spin–orbit coupling rest on a further run, with no atom moved. All the others leave it out. The states at the Fermi level that it has with the coupling are averaged over about 0.1 eV, and the mesh of k-points doesn't resolve so few.", "With a gap as narrow as this crystal's, r²SCAN+rVV10 can put the wrong valley lowest, as it does in Ge.", "Through its 4 Te, Tl shares corners with 8 Ag and 4 Ga. Through its 4 Te, each Ag shares corners with 4 Tl, 4 Ag (Ag–Te–Ag 108°) and 4 Ga. Through its 4 Te, Ga shares corners with 4 Tl and 8 Ag.", "No moments survive from a start with parallel spins.", "The band gap is direct, at Γ.", "With spin–orbit coupling any gap is at most 0.01 eV."], "on_the_method": {"known_error": "On compounds with a large volume per atom in our tests, it missed measured formation enthalpies by 0.06 eV per atom and volumes by 1.7% on average. Its competing phases and elements may have used any of our builds. Put on one zero, their energies agreed within 0.13 meV per atom in nine of ten, but about one magnetic run in fifty ended in another state."}}, "run_times": {"relaxation_and_ground_state": ["The learned potential PET-MAD, first guess at the structure, which DFT may not use (8 atoms): 13 s on 4 vCPUs (Intel Xeon).", "r²SCAN+rVV10 single point, 5 runs (8 atoms): from 8 s (144 k-points) to 38 s (6×6×6 k-mesh) on 4 vCPUs, summing to 87 s.", "r²SCAN+rVV10 relaxation (8 atoms, 75 k-points, 5 steps): 12 s on 16 vCPUs (AMD EPYC).", "r²SCAN+rVV10 single point with band energies (8 atoms, 5×5×5 k-mesh, bands at 80 k-points): 39 s on 16 vCPUs (Intel Xeon).", "r²SCAN+rVV10 single point with band energies, 2 runs (8 atoms, 5×5×5 k-mesh, bands at 3 k-points): 16 to 18 s each on 4 vCPUs (Intel Xeon).", "r²SCAN+rVV10 single point (8 atoms, 4×4×4 k-mesh): 10 s on 4 vCPUs (Intel Xeon).", "r²SCAN+rVV10+SOC single point with band energies (8 atoms, 4×4×4 k-mesh, bands at 9 k-points): 7 s on 16 vCPUs (AMD EPYC).", "r²SCAN+rVV10+SOC single point with density of states (8 atoms, 75 k-points, 600-point k-mesh for the density of states): 52 s on 16 vCPUs (AMD EPYC).", "Together these used 39 vCPU-minutes."]}}